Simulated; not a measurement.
{"formula": "C12H7Br2N", "space_group": "P2_1", "property": "effective masses", "method": {"name": "r²SCAN+rVV10 without spin–orbit coupling or phonons, as the bare bands' conductivity masses, averaged over each edge's carriers at 300 K", "program": "The DFT code and BoltzTraP2 26.3.1"}, "notes": ["A carrier's mass is the harmonic mean over directions.", "The distance to the next band is the least at one k-point, among the states within 0.1 eV of the edge.", "A density-of-states mass gives the effective density of states at 300 K, and can lie under the conductivity mass where a band isn't parabolic.", "Coordinates of k are in the reciprocal axes of the conventional cell.", "The remaining notes are on the crystal's structure and ground state.", "In a crystal of molecules, the gap in r²SCAN+rVV10 was typically 35 to 45% narrower than by G₀W₀ in our tests."], "structure": {"cell": {"a": 3.864, "b": 10.93, "c": 11.803, "beta": 89.71}, "sites": [["C", "2a", 0.0478, 0, 0.4309], ["C", "2a", 0.0796, 0.9218, 0.8417], ["C", "2a", 0.1105, 0.9515, 0.5378], ["C", "2a", 0.126, 0.9156, 0.7249], ["C", "2a", 0.1511, 0.9329, 0.3369], ["C", "2a", 0.1936, 0.8238, 0.9063], ["C", "2a", 0.2788, 0.8372, 0.552], ["C", "2a", 0.2876, 0.8142, 0.672], ["C", "2a", 0.3222, 0.8213, 0.3511], ["C", "2a", 0.3537, 0.7239, 0.8537], ["C", "2a", 0.3908, 0.772, 0.4567], ["C", "2a", 0.4059, 0.7171, 0.7381], ["H", "2a", 0.0487, 0.499, 0.1187], ["H", "2a", 0.0812, 0.5871, 0.5796], ["H", "2a", 0.1025, 0.5761, 0.3415], ["H", "2a", 0.0996, 0.9668, 0.2524], ["H", "2a", 0.1553, 0.8241, 0.9973], ["H", "2a", 0.4691, 0.1865, 0.5349], ["H", "2a", 0.467, 0.1387, 0.2996], ["N", "2a", 0.0263, 0.9975, 0.6427], ["Br", "2a", 0.467, 0.7353, 0.2185], ["Br", "2a", 0.4931, 0.0909, 0.055]], "relaxed_in": "r²SCAN+rVV10", "starting_structure": "a measured one from the Crystallography Open Database"}, "values": {"electron_mass_mₑ": 8.4, "electron_masses_by_direction_mₑ": {"at 2° from the normal to the bc plane": 3.9, "along b": 14, "at 2° from c": 34}, "electron_density_of_states_mass_mₑ": 7.5, "effective_density_of_conduction_states_at_300_K_per_cm3": 5.1e+20, "conduction_bottom_at": "zone-boundary point k = (0.5, 0, 0)", "distance_to_the_next_conduction_band_eV": 0.0, "hole_mass_mₑ": 9.2, "hole_masses_by_direction_mₑ": {"at 9° from c": 5.8, "along b": 9.7, "at 9° from the normal to the bc plane": 20}, "hole_density_of_states_mass_mₑ": 9.8, "effective_density_of_valence_states_at_300_K_per_cm3": 7.7e+20, "valence_top_at": "near k = (0.24, 0, 0.47)", "distance_to_the_next_valence_band_eV": 0.0}, "ground_state": {"method": "r²SCAN+rVV10", "program": "dft", "energy_above_hull_meV_per_atom": 238, "magnetic_order": "none"}, "notes_on_the_results": {"notes": ["The remaining notes are on the crystal's structure and ground state.", "Its volume ends 5% smaller than in the measured structure from which it began. The calculation leaves out thermal and zero-point expansion."], "on_the_method": {"known_error": "We have no test on crystals of molecules or on bands as narrow as its electrons' and holes', whose masses depend strongly on the functional, and whose real carriers often hop as small polarons."}}, "run_times": {"this_property": ["r²SCAN+rVV10 single point with band energies, 6 runs (44 atoms, 20 k-points): from 8 s (bands at 1 k-point) to 61 s (bands at 320 k-points) on 16 vCPUs (AMD EPYC), summing to 3.5 min.", "BoltzTraP2, band interpolation and Boltzmann transport (44 atoms, 6 bands, 340 irreducible k-points): 3 s on 4 vCPUs (AMD EPYC).", "Together these used 57 vCPU-minutes."]}}